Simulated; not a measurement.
{"formula": "CaZn(SO4)2", "space_group": "P-3", "property": "effective masses", "method": {"name": "r²SCAN without spin–orbit coupling or phonons, as the bare bands' conductivity masses, averaged over each edge's carriers at 300 K", "program": "The DFT code and BoltzTraP2 26.3.1", "known_error": "We have no test on bands as narrow as its holes', whose masses depend strongly on the functional, and whose real carriers often hop as small polarons, while in our tests the electrons' masses of 12 semiconductors were 8% off HSE06's."}, "notes": ["A carrier's mass is the harmonic mean over directions.", "The distance to the next band is the least at one k-point, among the states within 0.1 eV of the edge.", "The remaining notes are on the crystal's structure and ground state.", "The gap in r²SCAN is typically 20 to 30% too narrow, by our tests."], "values": {"electron_mass_mₑ": 0.55, "electron_masses_by_direction_mₑ": {"in the ab plane": 0.54, "along c": 0.55}, "electron_density_of_states_mass_mₑ": 0.54, "effective_density_of_conduction_states_at_300_K_per_cm3": 9.9e+18, "conduction_bottom_at": "Γ", "distance_to_the_next_conduction_band_eV": 1.15, "hole_mass_mₑ": 3.2, "hole_masses_by_direction_mₑ": {"in the ab plane": 3.3, "along c": 2.9}, "hole_density_of_states_mass_mₑ": 7.6, "effective_density_of_valence_states_at_300_K_per_cm3": 5.3e+20, "valence_top_at": "A", "distance_to_the_next_valence_band_eV": 0.0}, "structure": {"cell": {"a": 4.957, "c": 6.814}, "sites": [["Ca", "1a", 0, 0, 0], ["Zn", "1b", 0, 0, 0.5], ["S", "2d", "1/3", "2/3", 0.2319], ["O", "2d", "1/3", "2/3", 0.0161], ["O", "6g", 0.1015, 0.3505, 0.3002]], "relaxed_in": "r²SCAN", "starting_structure": "a calculated one from the Alexandria database"}, "ground_state": {"method": "r²SCAN", "program": "dft", "energy_above_hull_meV_per_atom": 55, "magnetic_order": "none"}, "notes_on_the_results": {"notes": ["Two bands meet at the valence top, to within 5 meV."]}, "run_times": {"this_property": ["r²SCAN single point with band energies (12 atoms, 81 k-points, bands at 68 k-points): 13 s on 4 vCPUs (AMD EPYC).", "r²SCAN single point with band energies, 4 runs (12 atoms, 81 k-points): from 6 s (bands at 258 k-points) to 8 s (bands at 320 k-points) on 16 vCPUs (AMD EPYC), summing to 30 s.", "BoltzTraP2, band interpolation and Boltzmann transport (12 atoms, 5 bands, 588 irreducible k-points): 6 s on 4 vCPUs (AMD EPYC).", "Together these used 9.3 vCPU-minutes."]}}